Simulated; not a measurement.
{"formula": "TaSe2", "space_group": "P6_3/mmc", "property": "barrier to an ion's migration", "of": {"ion": "Se", "charge": -2, "mechanism": "vacancy", "path": "the easiest"}, "method": {"name": "r²SCAN+rVV10 in a supercell, on paths from nudged elastic bands in the learned potential PET-OMat", "program": "The DFT code, with UPET 0.3.1 and ASE 3.30 for the paths", "known_error": "For doubly charged ions in magnets we have compared only two barriers with measurements, and r²SCAN+U was within the measured range for Co in CoO, and 0.4 eV above it for Ni in NiO, where half of that came from a saddle that ended in a higher electronic state."}, "notes": ["The barrier is the least energy, above the lowest form of one isolated vacancy, at which the hops that were found join into an endless path. The energy to make the vacancy, its binding to other defects, and zero-point motion are left out.", "The potential's own figures and the size corrections come from structures that the learned potential PET-OMat relaxed and DFT didn't. The potential was trained on PBE, and has no notion of charge.", "Each energy has its own size correction, for the strain between the defect and its periodic copies, which the potential finds in a cell of 288 atoms.", "The search follows a limited number of forms and hops, and can miss a lower path.", "Fixed settings of the search for hops, unless a run says otherwise: BFGS relaxes the defect's forms to 0.015 eV/Å or for 150 steps, whichever comes first. Each hop is first relaxed halfway along, in up to 5 of the roomiest ways past the atoms in between. Only hops that may bear on a barrier, and a few more, get a band, by one of those ways. Another way gets one only if its middle lies below that band's top, so a lower way can be missed. A band starts with 5 to 9 images between its ends, and has springs of 1 eV/Å² and the improved tangent. FIRE moves it to 0.3 eV/Å or for 25 steps, and then, with its top image climbing and looser limits for the others, to 0.04 eV/Å or for 80 steps. A band that passes a resting place is split there. A top image that hasn't settled is then moved on its own, by BFGS. A hop is given up if its ends relax to other places, if over 0.12 eV/Å is left on its top image, or if an atom jumps over 2.2 Å between images. In a larger cell BFGS relaxes each form and saddle to 0.01 eV/Å or for 110 steps, with a saddle kept from moving along its band. Any band still running 120 minutes into the search is stopped, and so is any relaxation at 180 minutes.", "Fixed settings of DFT's correction of a hop: it takes up to 10 quasi-Newton steps, which start from the potential's force constants and move no atom over 0.2 Å. They end once the next is predicted to change the energy by under 0.02 eV, or 0.06 after the last that is allowed, and that change is added. A saddle whose first forces reach 0.15 eV/Å (rms) is also tested by a step off it, if any step is left.", "The values leave out spin–orbit coupling.", "The remaining notes are on the crystal's structure and ground state.", "The ground state's band edges weren't searched for again with spin–orbit coupling, so its gap with that may be too wide. The ground state's two gaps alone don't show whether spin–orbit coupling has inverted the bands.", "The magnetic orders were compared without spin–orbit coupling, which is strong on Ta, and can change which is lowest.", "r²SCAN+rVV10 can choose the wrong magnetic order, or give one to a crystal that really has none."], "caution": "Some of these results are doubtful; see the notes after them.", "values": {"barrier_eV": 1.5, "path_crosses_the_crystal": "in the ab plane", "hops_calculated_in_DFT": [{"between": "two Se sites", "length_Å": 3.45, "direction": "along a", "saddle_above_the_lowest_form_eV": 1.5}], "neighbours_of_the_moving_ion": {"at_the_limiting_saddle": "3 Ta at 2.46 to 2.77 Å and 2 Se at 2.88 to 3.33 Å", "nearest_other_atom_there": "Se at 3.43 Å", "nearest_Ta_there_had_they_not_moved": "2.14 to 3.05 Å", "nearest_Ta_when_it_is_on_its_lattice_site": "3 at 2.60 Å"}, "size_correction_in_the_barrier_eV": 0.0, "by_the_learned_potential_alone": {"barrier_eV": 1.33, "energies_along_the_limiting_hop_without_size_correction_eV": [0.0, 0.22, 0.86, 1.25, 1.33, 1.25, 0.85, 0.2, 0.0], "limiting_hop_bows_by_Å": 0.4}}, "structure": {"cell": {"a": 3.453, "c": 12.928}, "sites": [["Ta", "2b", 0, 0, 0.25], ["Se", "4f", "1/3", "2/3", 0.1211]], "relaxed_in": "r²SCAN+rVV10", "starting_structure": "a measured one from the Crystallography Open Database"}, "ground_state": {"method": "r²SCAN+rVV10", "program": "dft", "energy_above_hull_meV_per_atom": 0, "magnetic_order": "antiferromagnetic"}, "notes_on_the_results": {"notes": ["The supercell has 96 atoms and repeats every 12.9 Å, with the crystal's lattice held. The vacancy is made by removing Se²⁻, against a uniform background charge, so no polaron goes with it. The crystal's gap is too narrow to tell whether the vacancy keeps that charge, or passes some of it to the bands.", "The supercell's net moment is 2.3 μB with the vacancy at rest, and 4.1 at the saddle. Each was started from one pattern of spins, and other states of the spins or orbitals, which weren't searched, could shift the barrier.", "On the potential's vacancy and saddle, r²SCAN+rVV10 found forces of 0.16 eV/Å (rms). Relaxing them in r²SCAN+rVV10 moved atoms by up to 0.47 Å. That took 1 step for the vacancy and 10 steps for the saddle.", "Of 5 candidate hops, the potential has a finished band for each. With no correction for the cell's size, it has the limiting hop's top at 1.33 eV. The lowest hops that this calculation left to the potential are one of 3.33 Å along c, with its top at 0.25 eV; one of 3.71 Å, at 3.80 eV; one of 5.07 Å, at 4.26 eV.", "Joining hops into one network in all three directions takes 3.34 eV, by a calculation that rests partly on structures which only the potential relaxed.", "To the potential this lattice is squeezed, with a mean pressure of 1.4 GPa, which can shift its own values. PET-OMat takes no spins as input, and learned mostly from parallel ones.", "In the supercell the potential has 1.33 eV for the saddle that limits its own easiest path, and on the same structures, with no atom moved, a second potential, MACE-MPA-0, has 1.27 eV.", "The remaining notes are on the crystal's structure and ground state.", "Calculated moments can open a gap as narrow as this crystal's in one that is really a metal, as r²SCAN's do in TaSe₂, though a real gap may also be wider."]}, "run_times": {"this_property": ["The learned potential PET-OMat, relaxations and nudged elastic bands for a vacancy's hops, then single points of the smaller cell in MACE-MPA-0 (95 atoms, at least 5 paths, minima and saddles relaxed again with 287 atoms): 6.2 min on 16 vCPUs (AMD EPYC).", "The learned potential PET-OMat, finite-difference Hessian to precondition DFT's steps, 2 runs (95 atoms): 49 to 54 s each on 4 vCPUs (AMD EPYC).", "r²SCAN+rVV10 single point, 12 runs (95 atoms, 2×2×2 k-mesh, spin-polarised, charged cell): 8.8 to 89 min each on 16 vCPUs, summing to 6.3 h.", "r²SCAN+rVV10 single point (95 atoms, 2×2×2 k-mesh, spin-polarised, charged cell): 2.2 h on 32 vCPUs (Intel Xeon).", "r²SCAN+rVV10 single point, with its SCF unconverged (95 atoms, 2×2×2 k-mesh, spin-polarised, charged cell): 96 min on 16 vCPUs (AMD EPYC).", "Together these used 199 vCPU-hours."]}}